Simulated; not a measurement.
{"step": "MoF5* + SiH3* → MoF4* + SiH3F*", "face": "Mo(110)", "about": "Part of a network of reactions for the thermal atomic layer deposition of Mo on itself. The slab was cut from the crystal at rev-vdW-DF2's lattice (a = 3.149 Å), and is 6.7 Å thick, with its lowest 50% of atoms held. In rev-vdW-DF2's tests of this slab with Cl, CO and an adatom, a finer k-mesh than the energies' moved an energy of adsorption by up to 0.03 eV (1.5%), a wider cell (where the site was the same) by 0.02 eV (0.8%), and more held layers by 0.02 eV (0.9%), where the percentages are of those energies' mean size. ", "method": "Plane-wave PAW DFT in our DFT code. rev-vdW-DF2 made the structures and vibrations, from starts that learned potentials proposed, and r²SCAN+rVV10, optB88-vdW and RPBE are single points on those structures. optB88-vdW is close kin to rev-vdW-DF2, so their agreement shows little, and RPBE has no dispersion, so it binds large fragments too weakly. A star marks what is adsorbed. Each fragment is alone in its cell on a clean face, where a film that grows is crowded and rough. Energies are electronic, with no zero-point energy unless they say so. The slab is Mo64, with its lowest 32 atoms held, in a cell of 1.12 nm² by 22.5 Å, with a dipole correction. Its k-mesh is 2×2 shifted for structures and 3×3 for energies, which are extrapolated from a Gaussian smearing of 0.2 eV. Each energy had a search for lower electronic states. rev-vdW-DF2's also tested for a magnet, and the other methods have spin only where it found one. Wavenumbers are with the slab held still, so by the reduced mass the stretch of a bond to one of its atoms is too low, by up to about half where that atom is much the lighter. Reactants and products are each at their lowest found, and apart, from runs that aren't among those timed here. For a metal complex that any cycle doses, a whole silane, H2, O2, O3 and N2O, that is only among the forms in which it lands from the gas. Atoms count as bonded within 1.22 times the sum of their covalent radii plus 0.1 Å, and hollows of different stacking aren't told apart.", "search": "The learned potential PET-MAD began 36 scans and 80 guesses with the bonds half made, and refined the lowest, which it also tried at 24 other places. Another learned potential climbed from 32 copies of the lowest tops. DFT tried 1 of the lowest paths, and a lower one may exist. Moves between sites and conformers are taken to be faster than the step. One calculator jumped between all these structures, which is the likely cause of any warning on its trajectory's energy.", "known_errors": ["Against 15 barriers of small molecules on Ru, Rh, Ir and NiAl, derived from measurements (three are those of functionals that match molecular beams, one of them RPBE), the mean absolute error was 0.41 eV (46% of the mean size) in rev-vdW-DF2, 0.50 (55%) in r²SCAN+rVV10, 0.35 (39%) in optB88-vdW and 0.16 (18%) in RPBE. On average rev-vdW-DF2 put the 7 from the gas 0.56 eV (77%) too low, the 5 splittings on the surface 0.29 eV (31%) too low and the 3 recombinations 0.28 eV (22%) too high. In rev-vdW-DF2, 29 differences between them of over 0.2 eV (0.87 on average) were 58% off, and 86% had the right sign. So rev-vdW-DF2 missed our pass mark (0.2 eV and 25%, with differences under 50% off and 85% right in sign). RPBE met it. Trends between faces are barely tested. No measured case had a halogen, a precursor or a large ligand, or was on Mo or a silicide.", "In all 26 whole reactions that were checked against tabulated enthalpies (of metal halides, carbonyls and RuO₄), all four methods put the way from the gaseous precursor to the film too far uphill, by a mean 1.6 to 1.9 eV a molecule (47% to 57% of the mean size). Their spread doesn't show this error, and how it's shared among the steps is unknown.", "A random 162 steps were searched again on PET-MAD alone, about three times as hard and from another seed. In rev-vdW-DF2 its top was over 0.1 eV lower (about 14% of a typical barrier) in 24, and that much higher in 11. Only 10 of the lower ones were converged saddles that lead to the products, and those were at most 0.5 eV lower.", "As a test of the program alone, VASP made r²SCAN+rVV10 single points on the same structures for 1099 steps of smaller fragments without spin. Its barriers differed from our DFT code's by a mean 0.004 eV (0.6% of their mean size), and by at most 0.03."], "outcome": "On the lowest proposed path DFT couldn't converge this step's saddle, so the barrier is only an estimate, which may be too high or too low. The top is no stationary point: DFT relaxed it with its reacting coordinates held where PET-MAD's path was highest, and with springs on any other bond within the adsorbate that was about to part. ", "reaction_energy_eV": {"rev-vdW-DF2": -0.82, "r²SCAN+rVV10": -0.77, "optB88-vdW": -0.77, "RPBE": -0.75, "range": "0.07 eV, 9% of their mean size (0.05 eV without RPBE)", "signs": "agree"}, "in_rev-vdW-DF2": {"apart": {"MoF5*": "Mo to 4 Mo; F to 1 Mo (×4)", "SiH3*": "Si to 3 Mo; H to 1 Mo (×2)", "MoF4*": "Mo to 4 Mo; F to 1 Mo (×4)", "SiH3F*": "Si to 3 Mo; H to 1 Mo (×3)"}, "at_the_top": {"bonds_to_the_slab_Å": {"Mo1–Mo(s)": [2.35, 3.13, 3.25, 3.34], "F3–Mo(s)": [2.14], "F4–Mo(s)": [2.1], "F5–Mo(s)": [2.15], "F6–Mo(s)": [2.09], "Si7–Mo(s)": [2.47, 2.47, 2.93], "H8–Mo(s)": [1.85], "H10–Mo(s)": [1.84]}, "own_bonds_Å": {"Mo1–F2": 1.97, "Mo1–F3": 2.02, "Mo1–F4": 2.09, "Mo1–F5": 2.09, "Mo1–F6": 2.24, "Si7–H8": 1.73, "Si7–H9": 1.48, "Si7–H10": 1.73}, "bader_charge_e": -1.97, "bader_charges_e": {"Mo1": 1.59, "F2": -0.68, "F3": -0.66, "F4": -0.67, "F5": -0.68, "F6": -0.69, "Si7": 1.38}, "work_function_eV": {"clean": 4.84, "with_it": 5.02}, "d_band_centre_of_the_bonded_atoms_when_clean_eV": -0.21, "largest_move_of_a_slab_atom_Å": 0.21, "wavenumbers_cm-1": "192i 78 85 125 164 173 190 215 234 246 265 302 317 338 339 356 362 369 397 405 437 462 513 585 634 890 982 1482 1506 2188", "structure_Å": "Mo1 0.00 0.00 2.16; F2 0.23 1.73 3.07; F3 1.07 -1.71 2.20; F4 -1.33 -1.61 2.16; F5 -1.96 0.71 2.20; F6 2.19 0.47 2.15; Si7 0.67 3.71 1.98; H8 2.27 3.05 1.87; H9 0.69 4.30 3.35; H10 -1.04 3.53 1.79; Mo(s) -1.65 -1.90 0.11; Mo(s) -2.55 0.75 0.14; Mo(s) 1.21 -2.00 0.08; Mo(s) 0.23 0.69 -0.07; Mo(s) 2.93 0.65 0.21; Mo(s) -0.72 3.28 -0.01; Mo(s) 2.12 3.23 0.04; Mo(s) 1.12 5.84 0.01"}}, "run_times": ["a search for a fragment's poses with the learned potential PET-MAD (70 atoms): 391 s on 16 vCPUs (AMD EPYC).", "a search for a step's saddles with the learned potential PET-MAD (74 atoms): 2,241 s on 16 vCPUs (AMD EPYC).", "rev-vdW-DF2 search for a saddle and its ends in our DFT code, with the learned potential PET-MAD choosing the steps (74 atoms): 1,073 s on 16 vCPUs (AMD EPYC).", "rev-vdW-DF2 relaxation of a slab in our DFT code (64 atoms): 29 s on 16 vCPUs (AMD EPYC).", "rev-vdW-DF2 single point on a slab in our DFT code, with a search for lower electronic states, 3 runs (64 to 74 atoms): 19 to 343 s each on 16 vCPUs (AMD EPYC).", "r²SCAN+rVV10 single point on a slab in our DFT code, with a search for lower electronic states, 2 runs (64 to 74 atoms): 123 to 198 s each on 16 vCPUs (AMD EPYC).", "optB88-vdW single point on a slab in our DFT code, with a search for lower electronic states, 2 runs (64 to 74 atoms): 37 to 48 s each on 16 vCPUs (AMD EPYC).", "RPBE single point on a slab in our DFT code, with a search for lower electronic states, 2 runs (64 to 74 atoms): 32 to 59 s each on 16 vCPUs (AMD EPYC).", "searches for saddles and their ends with a learned potential, and not DFT (74 atoms): 16 s on one shared H100.", "rev-vdW-DF2 force constants of an adsorbate by finite differences in our DFT code, 2 runs (74 atoms): 419 to 426 s each on 16 vCPUs (AMD EPYC)."]}